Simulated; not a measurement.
{"formula": "Al4CO4", "space_group": "Cmc2_1", "property": "second-order optical susceptibility", "method": {"name": "r²SCAN perturbation theory to third order, for the electrons at low frequency with the ions held", "program": "The DFT code for the response and 0.2.0 for the crystal's structure, with our own scripts for the figures over directions", "known_error": "In our tests on 17 crystals with gaps over 1.5 eV in r²SCAN, a main entry was typically 15% from the one measured with infrared light and at worst 3 times it, in NaNO₂, and small entries were far rougher."}, "notes": ["The response has local fields but no excitons, and keeps r²SCAN's own gap, which is about 4.4 eV on its k-mesh, though a mesh can miss the band edges.", "d is half of χ⁽²⁾, in Voigt's notation with x, y and z along a, b and c. Symmetry, and Kleinman's at low frequency, gives the entries that aren't listed, and all change sign in the inverted crystal.", "A powder's d is Kurtz and Perry's root mean square over orientations, which ignores phase matching. The largest d is a size, without its sign.", "Miller's ratio is the powder's d over the cube of the mean linear susceptibility.", "The remaining notes are on the crystal's structure and ground state.", "The gap in r²SCAN is typically 20 to 30% too narrow, by our tests."], "structure": {"cell": {"a": 5.737, "b": 8.538, "c": 9.095}, "sites": [["Al", "4a", 0, 0.0619, 0], ["Al", "4a", 0, 0.3986, 0.0804], ["Al", "8b", 0.2288, 0.3359, 0.7904], ["C", "4a", 0, 0.1952, 0.1747], ["O", "4a", 0, 0.1952, 0.8448], ["O", "4a", 0, 0.4419, 0.7008], ["O", "8b", 0.2449, 0.0652, 0.4661]], "relaxed_in": "r²SCAN", "starting_structure": "a measured one from the Crystallography Open Database"}, "values": {"powder_d_pm_per_V": 0.79, "largest_d_with_pump_and_harmonic_polarised_alike_pm_per_V": 1.31, "light_polarised_for_that_d": "at θ = 28° from z and φ = 0° from x", "d_pm_per_V": {"d33": -1.28, "d31": -0.74, "d32": 0.07}, "refractive_indices_for_light_polarised": {"along a": 1.786, "along b": 1.761, "along c": 1.793}, "miller_ratio_pm_per_V": 0.078}, "measured": ["Measured on Al4O4C (orthorhombic): refractive index 1.985 (at 589 nm, least principal value).", "Measured on Al4O4C (orthorhombic): refractive index 2.01 (at 589 nm, greatest principal value)."], "ground_state": {"method": "r²SCAN", "program": "dft", "energy_above_hull_meV_per_atom": 0, "magnetic_order": "none"}, "notes_on_the_results": {"notes": ["The structure was relaxed with older ones."]}, "run_times": {"this_property": ["r²SCAN DFPT Raman tensors and χ⁽²⁾ with their ground state (18 atoms, 18 k-points, further k-points of its own for the field's response): 43 s on 16 vCPUs (Intel Xeon)."]}}